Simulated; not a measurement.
{"formula": "RbHSO4", "space_group": "P2_1/c", "property": "lattice thermal conductivity", "of": {"temperature_K": 600}, "method": {"name": "the phonons' Boltzmann equation with three-phonon, four-phonon and isotope scattering, and wave-like tunnelling between branches, on forces from r²SCAN", "program": "The DFT code, phono3py 4.13 and FourPhonon 1.3, with our own scripts for the force constants", "known_error": "In our tests near 300 K, some in PBEsol, crystals that were too anharmonic for this method or had imaginary modes came out at 0.3 to 4 times the measured value."}, "notes": ["The crystal is taken as perfectly ordered, and any mixing of its elements on one kind of site, as in a solid solution, would usually lower the conductivity, and greatly if their masses differ widely.", "An element's sites are numbered in the order in which the structure lists them.", "Wavevectors q are in the reciprocal axes of the conventional cell.", "The remaining notes are on the crystal's structure and ground state.", "The gap in r²SCAN is typically 20 to 30% too narrow, by our tests."], "caution": "Some of these results are doubtful; see the notes after them.", "structure": {"cell": {"a": 7.435, "b": 7.801, "c": 7.492, "beta": 108.77}, "sites": [["Rb", "4e", 0.201, 0.1256, 0.1968], ["H", "4e", 0.3836, 0.6971, 0.932], ["S", "4e", 0.2505, 0.6242, 0.2077], ["O", "4e", 0.097, 0.7532, 0.6334], ["O", "4e", 0.2028, 0.0126, 0.816], ["O", "4e", 0.3302, 0.559, 0.0649], ["O", "4e", 0.4245, 0.7278, 0.3428]], "relaxed_in": "r²SCAN", "starting_structure": "a calculated one from the Materials Cloud three-dimensional crystals database, as copied in the data set Massive Atomic Diversity"}, "values": {"conductivity_W_per_m_K": null}, "ground_state": {"method": "r²SCAN", "program": "dft", "energy_above_hull_meV_per_atom": 0, "magnetic_order": "none"}, "notes_on_the_results": {"notes": ["The conductivity isn't settled, since at 600 K the calculated widths of its phonons are on average 61.8% of their frequencies, counting none as over 100%, and we trust this perturbation theory only up to 8%. Without four-phonon scattering, whose calculated rates are unsure once they are so high, the mean width would be 10.2%. The fitted force constants give no imaginary phonon.", "The solution itself came to 2.12 W/(m K), as a mean over directions. That and the figures below may be far off, and count as no values. In our tests, crystals that were too anharmonic mostly came out at 0.4 to 0.9 times their measured conductivities, but CuI at 4 times. The force constants were fitted to the forces in 70 randomly displaced supercells, with Born charges found by perturbation theory with r²SCAN.", "By direction, the solution came to 1.99 W/(m K) along a, 2.30 along b and 2.38 along c, and its principal values are 1.52, 2.30 and 2.54. The lowest lies 24° from the normal to b and c.", "The heat capacity is 2.27 MJ/(m³ K). In displacements as large as classical thermal motion's, the cubic forces are 20% of the harmonic ones. The strongest bonds set that figure, which says little of a loosely held atom. Over all the modes, most of which carry little heat, the phonons' widths are on average 61.8% of their frequencies, and would be 10.2% without four-phonon scattering. Four-phonon collisions make 68% of the scattering of those that carry the heat.", "Half of the heat is carried by phonons below 38 cm⁻¹, and nine tenths below 563, in a spectrum that reaches 3020 and whose widest gap runs from 1344 to 2904. Half is carried by free paths of over 0.37 nm, in modes that hold 0.81% of the heat capacity. Half is carried by phonons that are faster than 1.6 km/s, and half by those that live longer than 0.30 ps. These medians follow whichever modes still carry the heat, so more scattering can raise them.", "By frequency, in steps of 100 cm⁻¹ from zero, the shares of the heat are 58, 3, 2, 0, 25 and 6%, with 5% above 600. By branch, counted from the lowest at each wavevector, the first 6 carry 15, 25, 15, 0, 0 and 0%, and the other 78 together 45%.", "These are the 8 modes with the largest shares of the heat on this mesh of 245 wavevectors, each with its number of equivalent wavevectors, its frequency, speed and lifetime, and their joint share: branch 1 at q = (1/7, 0, 0), ×2, 12 cm⁻¹, 1.6 km/s, 3.3 ps, 3.9%; branch 2 at q = (0, 1/5, 0), ×2, 17 cm⁻¹, 2.0 km/s, 1.5 ps, 3.7%; branch 2 at q = (1/7, 0, 0), ×2, 13 cm⁻¹, 1.6 km/s, 3.1 ps, 3.5%; branch 3 at q = (1/7, 0, 0), ×2, 23 cm⁻¹, 3.5 km/s, 0.64 ps, 3.4%; branch 2 at q = (0, 1/5, 1/7), ×4, 19 cm⁻¹, 1.8 km/s, 0.99 ps, 3.0%; branch 3 at q = (1/7, 0, −1/7), ×2, 29 cm⁻¹, 3.5 km/s, 0.44 ps, 2.4%; branch 3 at q = (0, 1/5, 0), ×2, 30 cm⁻¹, 3.1 km/s, 0.39 ps, 2.3%; branch 2 at q = (1/7, 1/5, 0), ×4, 23 cm⁻¹, 2.1 km/s, 0.53 ps, 2.2%. The modes nearest Γ also stand for the longer waves that the mesh misses, so their shares, and those of the lowest frequencies, depend on the mesh. The four-phonon rates are sampled at random, so the lifetime and share of a mode that is scattered mostly that way can be far off.", "It would be 7% higher without four-phonon scattering, the same with one isotope of each element, and the same by relaxation times. Tunnelling between modes gives 99% of it, or 2.1 W/(m K), which is left out of the shares of the heat above. In grains of 100 nm, whose walls scatter every phonon, it is 2.12 W/(m K), or 100% as much. That includes 2.1 W/(m K) of tunnelling, which was calculated again with the walls' scattering added to the modes' widths. Of the heat in those grains, tunnelling aside, half is carried below 38 cm⁻¹ and nine tenths below 563, and the lowest three branches carry 54%. With tunnelling, the conductivity within such a grain is 1.99 W/(m K) along a, 2.30 along b and 2.38 along c. Tunnelling isn't calculated again for the mean values without four-phonon scattering and with one isotope of each element, but is held at 2.1 W/(m K).", "By the fitted force constants, the lowest optical mode at Γ is 49 cm⁻¹, with 52% of its kinetic energy on O (26% on O4 and 17% on O1) and 39% on Rb; and the lowest mode of the waves that double the cell, at q = (1/2, 0, 0), is 23 cm⁻¹, moving the atoms mostly along c, with 48% of its kinetic energy on Rb, 34% on O (10% on O4) and 17% on S. Under 40 cm⁻¹ the fit can be off by tens of cm⁻¹, and can hide a weak instability. A mode can be low because its atoms are heavy, so these shares needn't show which atom is held most loosely.", "At 600 K its phonons are strongly damped. Heat then also shifts their frequencies, which is left out, and can change the value by a third or more. The widths and the four-phonon share may be too high, and the conductivity too low, since the crystal has stiff bonds, with phonons up to 3020 cm⁻¹, and where such bonds swing, as in a molecular ion, this method can overstate four-phonon scattering. Hydrogen's zero-point motion is large, and its effect on the force constants is left out. In our test, r²SCAN gave LiH 1.5 times its measured conductivity, and NaH 3 times a pressed pellet's.", "A separate calculation of its harmonic spectrum, by frozen waves, found no imaginary mode at its own wavevectors."]}, "run_times": {"this_property": ["Drawing of randomly displaced supercells: 3 s on 4 vCPUs (AMD EPYC).", "r²SCAN single point, 72 runs: from 5 s (84 atoms, 4 k-points) to 26 s (140 atoms, 4 k-points) on 16 vCPUs (AMD EPYC), summing to 17 min.", "r²SCAN single point, 2 runs (112 atoms, 1 k-point): 20 to 21 s each on 4 vCPUs (AMD EPYC).", "r²SCAN DFPT permittivity and Born charges with their ground state (28 atoms, 3×3×3 k-mesh, further k-points of its own for the field's response): 22 s on 16 vCPUs (AMD EPYC).", "phono3py and FourPhonon, phonon Boltzmann transport with three-phonon scattering and randomly sampled four-phonon processes, after a fit of force constants to given forces (28 atoms, 245 three-phonon q-points): 12 min on 16 vCPUs (AMD EPYC).", "Together these used 7.7 vCPU-hours."]}}